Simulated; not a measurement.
{"guest": "I", "face": "Rh(111)", "about": "I in place of Rh, from the face inwards. That bears on whether it gathers at the face of a growing film of Rh, or is buried in it. The face was cut from the crystal with a = 3.81 Å. In r²SCAN+rVV10 a thinner clean slab has a lower magnetic state, which isn't used.", "method": "Plane-wave PAW DFT in VASP 6.6.1, with its usual datasets at 450 eV. rev-vdW-DF2 made the structures, from the proposals of the learned potential PET-MAD. RPBE, BEEF-vdW and r²SCAN+rVV10 are single points on those, with all lengths scaled to each one's own lattice. The face is an ideal one, in a small cell with no other defect, and energies are electronic unless they say otherwise. The slab is Rh54, 10.9 Å thick with its lowest 18 atoms held, in a cell of 0.56 nm² by 24.5 Å. Its k-mesh is 3×3 for structures and 4×4 shifted for energies, which are extrapolated from a Gaussian smearing of 0.2 eV, and have a dipole correction. The slab's runs have no spin, and each state was tested for a magnet from one start in rev-vdW-DF2. Against rev-vdW-DF2's, lengths are +1.2% in RPBE, +1.2% in BEEF-vdW, -0.3% in r²SCAN+rVV10. The guest is counted from HI less ½ H2, in the gas, and the atom that it replaces from solid Rh.", "search": "One Rh atom was replaced in each of 3 of its planes. At each site, PET-MAD relaxed 32 starts up to 1.5 Å off the site, and DFT the lowest one or two that stayed within 2.4 Å of it and left the other atoms on theirs. Any structure in which whole planes of the film had slid was set aside, even if lower, since these values are for the unfaulted film. The guest may be lower between the atoms, on top of the face, or where a neighbour has filled the site, none of which is sought here, and nor is any barrier.", "known_errors": ["Our check against measurements, mostly quoted ones, had only lone atoms in pure metals, with no halogen and only two on a lattice site. It added the interstitials' zero-point energies. For the deepest H's energy against the enthalpy of solution in the bulk, in 14 cases (H), rev-vdW-DF2 was off by a mean 0.11 eV (24% of their mean size), and by 21% in the changes between them, which met our mark. The first figure is 42% in RPBE, 52% in BEEF-vdW and 23% in r²SCAN+rVV10. For the face's state against the deepest, beside the enthalpy of segregation, in 15 cases (C, S, Si and H), rev-vdW-DF2 was off by a mean 0.29 eV (23% of their mean size), and by 56% in the changes between them, which missed our mark. The first figure is 25% in RPBE, 25% in BEEF-vdW and 30% in r²SCAN+rVV10. Those on a lattice site were off by 0.70 eV (50%) and 0.75 eV (79%), against measurements that we had marked beforehand as weak.", "In random samples, the differences between a case's states and tops moved by a mean 0.01 eV (1% of their mean size) and at most 0.10 eV, in 174 cases, with two more k-points each way in rev-vdW-DF2. Lone atoms' formation energies then moved by a mean 0.01 eV (1% of their mean size) and at most 0.14 eV, in 171 cases. The Bader charges' grid wasn't tested.", "Our DFT code, a second code with its own datasets, differed on the energies between states and tops by a mean 0.02 eV (1% of their mean size) and at most 0.14 eV, in 122 cases, and in r²SCAN+rVV10 by a mean 0.02 eV (1% of their mean size) and at most 0.15 eV, in 122 cases. It didn't repeat the formation energies.", "On lattice sites, a larger slab moved those differences in rev-vdW-DF2 by a mean 0.11 eV (13% of their mean size) and at most 0.53 eV, in 18 cases, and the formation energies by a mean 0.09 eV (5% of their mean size) and at most 0.59 eV, in 20 cases.", "Between the atoms, a larger slab moved those differences in rev-vdW-DF2 by a mean 0.08 eV (4% of their mean size) and at most 0.37 eV, in 9 cases, and the formation energies by a mean 0.05 eV (4% of their mean size) and at most 0.20 eV, in 9 cases.", "With three times the starts, on the same potential, 1 of 119 states and 1 of 15 tops were new or over 0.05 eV lower."], "sites": [{"site_under_the_outermost_atoms_Å": 0.0, "the_guest_lies": "beside or over the vacancy, rather than in it", "formation_energy_eV": {"rev-vdW-DF2": -1.09, "RPBE": -0.41, "BEEF-vdW": -0.86, "r²SCAN+rVV10": -1.13, "range": "0.72 eV, 83% of their mean size", "signs": "agree"}, "energy_over_that_at_4.3_Å_eV": {"rev-vdW-DF2": -3.33, "RPBE": -3.22, "BEEF-vdW": -3.12, "r²SCAN+rVV10": -3.61, "range": "0.49 eV, 15% of their mean size", "signs": "agree"}, "in_rev-vdW-DF2": {"move_off_the_site_Å": 1.35, "height_over_the_clean_face's_outermost_atoms_Å": 1.28, "nearest_neighbours_Å": {"Rh": [2.69, 2.78, 2.81, 3.24, 3.26]}, "bader_charge_e": -0.02, "largest_move_of_a_film_atom_Å": 0.09, "it_and_its_neighbours_Å": "I 0.00 0.00 1.28; Rh 2.37 -0.03 0.01; Rh 0.91 2.31 0.03; Rh 0.91 -2.34 0.02; Rh -1.80 2.35 -0.03; Rh -1.80 -2.39 -0.02"}}, {"site_under_the_outermost_atoms_Å": 2.2, "the_guest_lies": "in the site", "formation_energy_eV": {"rev-vdW-DF2": 2.09, "RPBE": 2.65, "BEEF-vdW": 2.11, "r²SCAN+rVV10": 2.34, "range": "0.56 eV, 24% of their mean size", "signs": "agree"}, "energy_over_that_at_4.3_Å_eV": {"rev-vdW-DF2": -0.15, "RPBE": -0.16, "BEEF-vdW": -0.15, "r²SCAN+rVV10": -0.14, "range": "0.02 eV, 13% of their mean size", "signs": "agree"}, "in_rev-vdW-DF2": {"move_off_the_site_Å": 0.24, "height_over_the_clean_face's_outermost_atoms_Å": -1.92, "nearest_neighbours_Å": {"Rh": [2.65, 2.65, 2.65, 2.72, 2.72, 2.72, 2.73, 2.73, 2.73, 2.92, 2.92, 2.92]}, "bader_charge_e": 0.46, "largest_move_of_a_film_atom_Å": 0.18, "it_and_its_neighbours_Å": "I 0.00 0.00 -1.92; Rh 0.00 1.63 0.17; Rh 1.41 -0.81 0.17; Rh -1.41 -0.81 0.17; Rh 1.36 2.35 -2.14; Rh -1.36 2.35 -2.14; Rh 2.72 0.00 -2.14; Rh -2.72 0.00 -2.14; Rh 1.36 -2.35 -2.14; Rh -1.36 -2.35 -2.14; Rh 1.36 0.79 -4.38; Rh 0.00 -1.58 -4.38; Rh -1.37 0.79 -4.38"}}, {"site_under_the_outermost_atoms_Å": 4.3, "the_guest_lies": "in the site", "formation_energy_eV": {"rev-vdW-DF2": 2.24, "RPBE": 2.81, "BEEF-vdW": 2.26, "r²SCAN+rVV10": 2.48, "range": "0.57 eV, 23% of their mean size", "signs": "agree"}, "in_rev-vdW-DF2": {"move_off_the_site_Å": 0.04, "height_over_the_clean_face's_outermost_atoms_Å": -4.3, "nearest_neighbours_Å": {"Rh": [2.73, 2.73, 2.73, 2.73, 2.73, 2.73, 2.77, 2.77, 2.77, 2.78, 2.78, 2.78]}, "bader_charge_e": 0.35, "largest_move_of_a_film_atom_Å": 0.14, "it_and_its_neighbours_Å": "I 0.00 0.00 -4.30; Rh 1.36 -2.36 -4.30; Rh 2.73 0.00 -4.30; Rh -1.37 -2.36 -4.30; Rh 1.36 2.36 -4.30; Rh -2.73 0.00 -4.30; Rh -1.36 2.36 -4.30; Rh 1.37 -0.79 -2.02; Rh -1.37 -0.79 -2.02; Rh 0.00 1.58 -2.02; Rh 0.00 -1.58 -6.59; Rh 1.37 0.79 -6.59; Rh -1.37 0.79 -6.59"}}], "run_times": ["rev-vdW-DF2 single points on a crystal at several volumes in VASP (1 atoms): 361 s on 16 vCPUs (AMD EPYC).", "RPBE single points on a crystal at several volumes in VASP (1 atoms): 28 s on 16 vCPUs (Intel Xeon).", "BEEF-vdW single points on a crystal at several volumes in VASP (1 atoms): 242 s on 16 vCPUs (Intel Xeon).", "r²SCAN+rVV10 single points on a crystal at several volumes in VASP (1 atoms): 82 s on 16 vCPUs (AMD EPYC).", "a search with the learned potential PET-MAD, 4 runs (54 atoms): 54 to 64 s each on 16 vCPUs (AMD EPYC).", "rev-vdW-DF2 relaxation of a slab in VASP, with the learned potential PET-MAD choosing the steps, 5 runs (54 atoms): 1,055 to 2,583 s each on 16 vCPUs (AMD EPYC, Intel Xeon).", "rev-vdW-DF2 single point on a slab in VASP, with Bader's charges by critic2, 4 runs (54 atoms): 923 to 1,251 s each on 16 vCPUs (AMD EPYC, Intel Xeon).", "RPBE, BEEF-vdW and r²SCAN+rVV10 single points on a slab in VASP, 4 runs (54 atoms): 2,144 to 4,644 s each on 16 vCPUs (AMD EPYC).", "rev-vdW-DF2 test for spin in VASP, 4 runs (54 atoms): 2,861 to 7,492 s each on 16 vCPUs (AMD EPYC, Intel Xeon).", "rev-vdW-DF2 relaxation of a molecule, and its single points in four functionals, in VASP, 2 runs (2 atoms): 132 to 291 s each on 16 vCPUs (AMD EPYC, Intel Xeon)."]}